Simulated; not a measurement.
{"series": "Al in place of the oxide's cation, in a stack of orthorhombic Hf₀.₅Zr₀.₅O₂ between W(001) electrodes with 6.0 more O per nm², by its depth", "what_changes": "its depth", "about": "These values are gathered from the members' own records, and the series may have further members that aren't given here. A pair of members is compared in the methods that have both. The methods disagree on it if two put it in opposite orders, each by more than any stated margin, and it's otherwise too close to tell if one is within that margin. Signs are counted likewise. A percentage is null where the mean size is within the margin. Agreement between methods doesn't show that they're right.", "quantities": [{"quantity": "the formation energy at the electrode's Fermi level, with atoms from their elements, in eV", "methods_and_checks": ["Plane-wave PAW DFT, with waves that fade out about a cutoff of 510 eV and end at 561, a shifted 2×2×1 k-mesh and 0.2 eV of Gaussian smearing, extrapolated to none. The meta-GGA r²SCAN relaxed all the atoms, and so did the screened hybrid HSE06 for a defect that was put over 3.5 Å into the oxide. The other values, with the meta-GGA LAK's and the GGA PBEsol's, are single points on r²SCAN's structures. Each functional's last run had a search for lower electronic states, and a free spin unless a note says otherwise. A hybrid gives the oxide the widest gap of these, and is the least suited to the metal. Against 10 measured barriers for electrons, in stacks with stoichiometric interfaces, HSE06 was 1.34 eV off on average (42% of their size), mostly too low. That failed our check, as it did no better between like cases than predicting no change. Against 8 measured barriers for electrons, in stacks with oxidised interfaces, HSE06 was 0.80 eV off on average (25% of their size), mostly too low. That failed our check, as it did no better between like cases than predicting no change. A defect's shift of the barrier had the measured sign in 9 of 9 cases in HSE06, as a median over sites, though 7 of those medians were under 0.1 eV. No formation energy or size of a shift was checked. The cell is neutral, so any charge on the defect comes from the electrodes, whose Fermi level sets it. Every value is for this cell's 7.5 × 10¹³ defects per cm², with no correction to a lone defect. Inside the oxide that density favours smaller charges, lowers a positive defect's levels and raises a negative one's. No value has vibrations or temperature. "], "members": [{"member": "3.1 Å from the electrode's outer plane at interface 1, in the orthorhombic Hf₀.₅Zr₀.₅O₂, where Zr93 had seven O", "note": "In LAK the spins of far atoms differ from the clean stack's, which adds noise to that energy.", "HSE06": 1.76, "LAK": 1.49, "r²SCAN": 1.68, "PBEsol": 1.77}, {"member": "8.1 Å from the electrode's outer plane at interface 1, in the orthorhombic Hf₀.₅Zr₀.₅O₂, where Zr155 had seven O", "note": "Its charge state is −1 in HSE06, LAK and r²SCAN.", "HSE06": 2.32, "LAK": 2.11, "r²SCAN": 2.22}], "agreement": {"margin": 0.05, "all methods": {"on_each_member's_sign": {"agree": 2, "disagree": 0}, "on_each_pair's_order": {"agree": 1, "disagree": 0}}, "LAK against HSE06": {"on_each_member's_sign": {"agree": 2, "disagree": 0}, "on_each_pair's_order": {"agree": 1, "disagree": 0}, "mean_difference": -0.24, "mean_absolute_difference_as_percent_of_the_mean_size": 11.8, "mean_absolute_difference_in_changes_between_members_as_percent_of_their_mean_size": 10.7}, "r²SCAN against HSE06": {"on_each_member's_sign": {"agree": 2, "disagree": 0}, "on_each_pair's_order": {"agree": 1, "disagree": 0}, "mean_difference": -0.09, "mean_absolute_difference_as_percent_of_the_mean_size": 4.4, "mean_absolute_difference_in_changes_between_members_as_percent_of_their_mean_size": 3.6}}}]}